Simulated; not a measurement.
{"formula": "Y3Ga5O12", "space_group": "Ia-3d", "property": "point defect", "of": {"defect": "Y on Ga's site", "site": ["Ga", "16a", 0, 0, 0]}, "method": {"name": "r²SCAN supercell at one k-point, searched from several starting structures in PBEsol, corrected for its size, and set against HSE06's band edges", "program": "VASP 6.6.1, with our DFT code for the band edges and the permittivity, and pydefect 0.10.1 for the correction", "known_error": "This sort of defect wasn't checked systematically, but donors' levels deeper than 0.1 eV were 0.4 eV from measured ones on average, and anion vacancies' 0.6 eV, and localised holes were up to 0.8 eV too deep; formation energies were 0.5 eV off for Schottky and Frenkel pairs, nearly all in halides, and a like calculation of neutral oxygen vacancies was 0.8 eV off."}, "notes": ["The remaining notes are on the crystal's structure and ground state.", "The gap in r²SCAN is typically 20 to 30% too narrow, by our tests."], "caution": "Some of these results are doubtful; see the notes after them.", "structure": {"cell": {"a": 12.282}, "sites": [["Y", "24c", 0.125, 0, 0.25], ["Ga", "16a", 0, 0, 0], ["Ga", "24d", 0.375, 0, 0.25], ["O", "96h", 0.0276, 0.0552, 0.6499]], "relaxed_in": "r²SCAN", "starting_structure": "a measured one from the Crystallography Open Database"}, "values": {"host_band_gap_eV": 5.35, "stable_charges": [1, 0], "transition_levels": [{"charges": "+1/0", "above_valence_band_eV": 0.8, "below_conduction_band_eV": 4.55, "kind": "hole localised at the defect"}], "formation_energy_with_fermi_level_at_valence_band_top_eV": {"+1": -0.21, "0": 0.59}, "formation_energy_with_fermi_level_in_mid_gap_eV": 0.59, "growth_for_these_energies": {"favours_the_defect": "most", "chemical_potentials_from_elements_at_0_K_eV": {"Y": -4.21, "Ga": 0.0}, "in_equilibrium_with": ["solid Y₂O₃ from the Materials Project"]}, "opposite_growth": {"chemical_potentials_from_elements_at_0_K_eV": {"Y": -5.07, "Ga": -0.18}, "in_equilibrium_with": ["solid Ga₂O₃ from the Materials Project"], "adds_to_formation_energy_eV": 0.68}, "unpaired_electrons": {"+1": 1, "0": 0}, "capture_of_a_carrier": {"charge_before": 1, "captures": "electron", "zero_phonon_line_eV": 4.55, "relaxation_energy_eV": 1.28, "mean_phonon_energy_meV": 54, "huang_rhys_factor": 23.5, "classical_barrier_to_nonradiative_capture_eV": 2.09, "emission_peak_if_radiative_eV": 3.27, "emission_width_at_300_K_eV": 0.7}}, "ground_state": {"method": "r²SCAN", "program": "our DFT code", "energy_above_hull_meV_per_atom": 0, "magnetic_order": "none"}, "notes_on_the_results": {"notes": ["Charges from +2 to −2 were calculated, in a supercell of 80 atoms whose images lie 10.6 Å apart. There, at one mean-value k-point, away from Γ, VASP relaxed 15 defect structures with PBEsol, and then, with r²SCAN, the best at each charge that the defect held. A relaxation stops, often at its first step in the second functional, once it is predicted to gain under 4 meV more in the first or 8 meV in the second, and that gain is counted. One that runs out of steps may have up to 50 meV left. The size correction (after Kumagai and Oba) uses a static permittivity of 12.5. Of two sites it is on the one that is lowest at a charge of 0, by 1.22 eV in PBEsol. Its other charges were started only there, and on another site its levels may differ.", "Aligned by the mean electrostatic potential, HSE06's valence-band top lies 0.77 eV below r²SCAN's, and its conduction-band bottom 0.32 eV above r²SCAN's, whose gap is 4.25 eV with the supercell's settings. Unless it is said below, a deep level stays put while those edges move, so its depth changes by that edge's shift.", "At the level (+1/0) the hole is localised on a pair of O that were 2.66 Å apart. Its energy is taken from the orbital that it empties, in the distorted cell with that orbital filled, since r²SCAN would spread it out, and moves with the valence-band top from r²SCAN to HSE06.", "At a charge of 0, it has 6 O at 2.20 Å, where Ga had 6 O at 1.99 Å. At a charge of +1 the defect has the localised hole. It is shared by two O, which close from 2.66 to 2.36 Å and hold 51% and 26% of its orbital.", "At a charge of +1 the defect can capture an electron from the conduction-band bottom, which frees 4.55 eV. The atoms then move, by 2.7 amu^½ Å in mass-weighted distance, and give 1.28 eV to phonons, so the emission peaks at 3.27 eV. Of that relaxation, 0.34 eV is the correction for the cell's size, mostly for the ions' polarisation beyond it. The motion and its forces are only those within the cell. By the forces that set off that motion, the phonons' mean energy is 54 meV, and so the Huang–Rhys factor is 24. That makes the band 0.62 eV wide at half its height in the cold, and 0.70 eV at 300 K. The two states' parabolas cross 2.1 eV up, which is the classical barrier to capture without light. Any error in HSE06's gap passes into these energies. Stiff modes rule the phonons' mean energy, so the Huang–Rhys factor is a lower bound. In our tests in GaN, this method's emission peaks were 0.15 to 0.9 eV too low.", "By this method a hole also traps itself in the perfect crystal, by 0.60 eV, so no more than the rest of its depth binds it to the defect.", "With the Fermi level at the valence-band top, the formation energy is 1.41 eV at a charge of +2. By these runs that charge is never stable, and in a larger cell the defect may not keep it.", "O₂ is taken as no richer than at 1000 K and 1 bar, and all else is at 0 K. With the Fermi level less than 0.21 eV above the valence-band top its energy is below zero, so it would form until it had pushed the Fermi level back.", "An electron that might trap itself beside it wasn't sought. Only the nearest neighbours are listed, so longer bonds may be left out. Where Y has a partly filled d shell, its levels are less sure, since r²SCAN misplaces such a shell. HSE06 often makes so wide a gap too narrow, by a few tenths of an eV or, in the widest, by over 2 eV, so levels may lie further from one edge or both than is given, and one just inside the true gap may be missed. The edges' error also passes into the formation energies of charged states, and of those with a shallow or localised carrier."]}, "run_times": {"this_property": ["Our DFT code, r²SCAN single point (80 atoms, 3×3×3 k-mesh): 10 s on 16 vCPUs (AMD EPYC).", "Our DFT code, HSE06 single point (80 atoms, 2×2×2 k-mesh): 2.6 min on 32 vCPUs (AMD EPYC).", "Our DFT code, r²SCAN single point with band energies (80 atoms, 3×3×3 k-mesh, bands at 4 k-points): 16 s on 16 vCPUs (AMD EPYC).", "Our DFT code, r²SCAN DFPT Γ-point phonons, permittivity and Born charges with their ground state (80 atoms, 3×3×3 k-mesh, further k-points of its own for the field's response): 7.0 min on 16 vCPUs (AMD EPYC).", "pydefect, finite-size charge corrections, 17 runs: 2 to 4 s each on 4 vCPUs (AMD EPYC), summing to 39 s.", "Its runs, timed or not, include those on the perfect crystal, and any on an element, but not those behind its hull of competing phases."]}}